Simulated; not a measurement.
{"formula": "Mg5RhIn2", "space_group": "I4/mmm", "property": "electric field gradients and quadrupole couplings", "method": {"name": "r²SCAN", "program": "dft", "known_error": "In our tests on 74 crystals, 83 quadrupole couplings of various elements lay typically 10% from the measured ones, and within 25% four times in five, though small ones can be far off."}, "notes": ["The gradients are for atoms at rest. Vzz is the tensor's principal value of largest size. A coupling is the size of eQVzz/h, for the isotope's tabulated quadrupole moment Q (Stone, IAEA, INDC(NDS)-0833, 2021). A site's number counts its element's sites in the structure's order.", "Spin–orbit coupling is left out, which can move the gradients at and beside In. In our tests it moved some heavy elements' by next to nothing, and Bi's in Bi₂Se₃ by over half."], "caution": "Some of these results are doubtful; see the notes after them.", "values": {"sites": {"Mg1": {"Vzz_1e21_V_per_m2": 1.13, "asymmetry": 0.0, "isotope": "25Mg", "quadrupole_coupling_size_MHz": 5.46, "highest_NQR_line_MHz": 1.64}, "Mg2": {"Vzz_1e21_V_per_m2": -0.66, "asymmetry": 0.23, "isotope": "25Mg", "quadrupole_coupling_size_MHz": 3.2, "highest_NQR_line_MHz": 0.949}, "Rh": {"Vzz_1e21_V_per_m2": null}, "In": {"Vzz_1e21_V_per_m2": -1.05, "asymmetry": 0.0, "Vzz_axis": "along c", "isotope": "115In", "quadrupole_coupling_size_MHz": 19.6, "highest_NQR_line_MHz": 3.26}}}, "structure": {"cell": {"a": 4.404, "c": 16.411}, "sites": [["Mg", "2a", 0, 0, 0], ["Mg", "8g", 0, 0.5, 0.1113], ["Rh", "2b", 0, 0, 0.5], ["In", "4e", 0, 0, 0.2471]], "relaxed_in": "r²SCAN", "starting_structure": "a calculated one from the Alexandria database"}, "ground_state": {"method": "r²SCAN", "program": "dft", "energy_above_hull_meV_per_atom": 90, "magnetic_order": "none"}, "notes_on_the_results": {"notes": ["In 10²¹ V/m², Vzz comes out as −1.16 (asymmetry 0.00) at Rh. That isn't given as a value, since it changes much with the k-points.", "At In, a coarser mesh of k-points changes the gradient by 8%.", "By Löwdin's projections, In's p orbital along the axis of Vzz holds 1.19 electrons, and the two across it 0.84 each on average. These counts move charge from anions to cations, so they compare only between sites with like neighbours, and to about 0.03 electron. In our tests such counts followed large changes of a gradient, but not always those of about 10%.", "At Mg1 and Mg2, a coarser mesh of k-points may change the gradient by up to a quarter, or by 0.04 × 10²¹ V/m² where it is small."]}, "run_times": {"this_property": ["r²SCAN single point with electric field gradients (8 atoms, 2,700 k-points): 10 s on 16 vCPUs (AMD EPYC).", "r²SCAN single point with electric field gradients (8 atoms, 1,125 k-points): 9 s on 4 vCPUs (AMD EPYC).", "r²SCAN single point (8 atoms, 512 k-points): 10 s on 4 vCPUs (AMD EPYC).", "Together these used 3.9 vCPU-minutes."]}}